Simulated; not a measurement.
{"material": "amorphous Sn₆₁In₃₉ oxide", "nominal_atomic_percent": {"In": 13.9, "O": 64.35, "Sn": 21.75}, "how_its_cells_were_made": "The learned potential PET-MAD-S 1.6 cooled 6 melts of about 101 atoms (starting temperature 3400 to 3800 K) at 75 to 240 K/ps, with its pressure corrected to DFT's, to 45% of their starting temperature, and then to 300 K in a few ps. VASP, in r²SCAN+rVV10 without spin, then relaxed each glass's atoms and volume at 0 K. Springs kept the hot anions from pairing. So fast a quench leaves more disorder than a real glass has, and the composition may really crystallise or unmix.", "cell": "Number 1 of 6. One cell's values scatter about the glass's.", "atoms_in_the_cell": {"In": 14, "O": 65, "Sn": 22}, "structure": {"method": "A learned potential's quench, last relaxed in r²SCAN+rVV10 by our DFT code.", "cubic_cell_side_angstrom": 10.904, "positions_angstrom": {"In": [[7.93, 10.68, 10.74], [7.72, 8.37, 8.5], [6.87, 7.94, 5.26], [7.55, 5.18, 7.45], [0.47, 0.58, 0.21], [0.21, 6.18, 3.76], [7.68, 0.15, 5.86], [1.7, 8.97, 8.91], [3.26, 0.21, 1.9], [8.3, 7.12, 1.73], [1.22, 0.78, 4.66], [2.97, 5.98, 9.94], [9.73, 9.58, 3.06], [6.24, 2.23, 8.01]], "O": [[1.77, 6.92, 5.15], [4.52, 4.48, 9.82], [1.56, 9.98, 1.14], [1.35, 2.42, 0.08], [6.04, 9.8, 4.59], [8.57, 3.75, 5.94], [8.94, 6.63, 8.17], [2.58, 7.86, 10.61], [10.28, 1.98, 4.35], [3.68, 0.94, 10.88], [9.13, 5.55, 3.0], [5.03, 6.63, 5.84], [7.5, 2.8, 3.53], [5.97, 4.86, 3.74], [9.98, 4.22, 10.14], [3.82, 9.49, 8.66], [5.77, 0.87, 6.44], [10.9, 5.23, 5.8], [6.22, 0.98, 9.68], [6.19, 8.87, 7.11], [10.6, 10.88, 6.41], [5.16, 6.41, 0.81], [7.33, 3.85, 9.2], [4.29, 8.13, 3.21], [3.21, 10.42, 3.92], [10.0, 8.25, 1.59], [0.11, 6.07, 0.71], [1.97, 1.62, 2.83], [0.82, 10.89, 9.13], [7.76, 6.17, 5.62], [5.95, 3.94, 6.81], [9.7, 3.12, 1.55], [2.91, 4.58, 6.78], [8.3, 1.43, 7.39], [5.34, 0.72, 2.69], [0.74, 9.66, 4.36], [6.53, 9.2, 10.04], [9.43, 1.41, 10.09], [0.64, 8.05, 7.28], [2.4, 4.6, 0.41], [2.7, 0.75, 6.28], [7.7, 9.5, 1.67], [4.63, 9.65, 1.05], [3.58, 2.33, 8.61], [3.49, 5.31, 3.74], [7.6, 1.52, 1.17], [10.89, 8.12, 9.97], [8.09, 6.35, 10.75], [10.1, 0.32, 1.82], [8.44, 0.07, 3.94], [8.45, 9.11, 6.32], [0.33, 2.45, 7.55], [1.54, 2.92, 5.24], [8.96, 9.97, 9.03], [4.15, 3.13, 1.72], [1.59, 7.47, 2.7], [9.79, 7.84, 4.38], [0.95, 5.56, 8.79], [6.85, 3.98, 0.89], [6.1, 6.57, 8.63], [0.99, 4.36, 2.85], [3.54, 8.94, 6.01], [4.14, 2.88, 4.73], [2.97, 6.97, 8.07], [6.72, 7.49, 3.08]], "Sn": [[5.92, 9.57, 2.57], [4.9, 10.38, 10.07], [10.01, 0.66, 8.22], [4.36, 10.73, 5.57], [2.4, 2.58, 7.08], [7.9, 4.7, 4.28], [2.56, 8.47, 4.19], [10.14, 6.24, 9.74], [2.72, 3.41, 3.37], [1.46, 6.12, 6.94], [0.47, 4.09, 0.88], [8.46, 3.08, 10.8], [4.59, 4.68, 5.51], [10.49, 3.28, 5.86], [3.35, 2.91, 10.59], [6.02, 2.52, 2.16], [6.25, 5.4, 10.36], [4.6, 7.83, 7.46], [4.94, 6.32, 2.74], [9.04, 1.67, 2.81], [0.97, 8.03, 0.89], [10.42, 8.93, 5.95]]}}, "density": {"method": "The volume that VASP's r²SCAN+rVV10 gave after the learned potential's quench.", "known_error": "It was 4% from the measured density (root mean square) in 45 oxide glasses and dense films.", "g_per_cm3": 6.74}, "thermal_conductivity": {"method": "Calculated by the harmonic theory of Allen and Feldman, in r²SCAN+rVV10 without spin, by our plane-wave PAW DFT code. That relaxed the cell's atoms again at its volume, to 0.003 eV/Å, and found its force constants by perturbation theory, at 500 eV and Γ. They were interpolated to 4×4×4 wavevectors, with the long-ranged forces of the Born charges. A mode's diffusivity sums its couplings to the others by the heat flux, and we gave that sum's delta function a Gaussian's standard deviation of 1 meV, which is four spacings of the lower half of the modes. The modes have Bose–Einstein statistics, and the structure is frozen at every temperature. Anharmonicity, the long free paths of sound waves, any electrons' heat and a film's interfaces are left out.", "known_error": "It usually reads low, and it failed its check on films. For about 55 bulk oxide glasses at room temperature, it gave a median 0.8 of the measured value, and 0.65 to 1.1 for eight in ten. About a quarter of those were measured as diffusivities, which we multiplied by our own heat capacities. For 19 oxide and nitride films the median was 0.8 too, but that range was 0.5 to 1.6, and it predicted the changes between one laboratory's films no better than assuming none. In–Zn and In–Ga–Zn oxides read 0.45 to 0.75, and no oxide of Hf or Zr could be checked. Other temperatures are nearly unchecked, and the cold values can be much lower still, as Si₃N₄'s was at 100 K.", "at_300_k_w_per_m_k": 0.775, "along_x_y_and_z_at_300_k_w_per_m_k": [0.778, 0.777, 0.771], "by_temperature_w_per_m_k": {"100 K": 0.424, "150 K": 0.562, "200 K": 0.659, "250 K": 0.727, "300 K": 0.775, "400 K": 0.834, "500 K": 0.867, "600 K": 0.886}}, "dielectric_response": {"method": "Perturbation theory in r²SCAN+rVV10 by our DFT code, on a shifted 2×2×2 mesh, with the ions' part from the harmonic modes at Γ. One soft mode can dominate that part in a cell.", "known_error": "These weren't themselves checked against measurements. In 356 oxide cells both constants were a median 2% above those of a method in VASP, whose static constant erred by about 25% against measured oxides. That one was 1.6 to 1.8 times too high for five of nine films with much La or Zr, and only 0.4 to 0.6 of the four highest measured constants, those of Nb₂O₅, SrTa₂O₆, LaLuO₃ and a bismuth borate.", "electronic_dielectric_constant": 4.41, "static_dielectric_constant": 16.0, "mean_born_charges_e": {"In": 3.36, "O": -2.1, "Sn": 4.06}}, "notes_on_the_results": {"remarks": ["1 of the 6 melts showed Bragg peaks at first, and ended amorphous only when cooled again, faster."]}, "run_times": ["r²SCAN+rVV10 relaxation, perturbation theory with a field and Allen–Feldman sums in our DFT code (101 atoms): 852 s on 16 vCPUs (AMD EPYC)."]}